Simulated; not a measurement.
{"what": "The passage of one Ni atom through monolayer 1H-MoS₂ with Nb in place of one Mo.", "series": ["Metals through monolayer 1H-MoS₂ with Nb in place of one Mo (the metal changes)", "Ni through openings in monolayer 1H-MoS₂ (the opening changes)"], "method": "Plane-wave PAW DFT in our DFT code, with a smooth cutoff about 480 eV, Gaussian smearing of 0.01 eV, a dipole correction and a search for lower electronic states at each minimum and top. Structures, and every value that names no other method, are from r²SCAN+rVV10 on Γ alone, at its own lattice constant. The values of HSE06+rVV10, rev-vdW-DF2, RPBE are single points at those structures, and not their own minima or saddles. HSE06's rVV10 has our DFT code's own fitted damping. RPBE has no dispersion. Each value under energies includes the change that r²SCAN+rVV10 gave on a Γ-centred 3×3 k-mesh. The periodic cell is neutral, with one guest, and the sheet free-standing, with no substrate, metal film or field. Energies are static, with no zero-point or thermal terms, and with collinear spin and no spin–orbit coupling.", "search": "The learned potential PET-MAD-S 1.6 proposed the structures: it dropped the atom on up to ten spots of each face (or of one, where they're alike) and put it at 16 random places in the sheet, all within 2.4 Å of the defect's middle, and relaxed 14 ways through, of which 3 had their minima relaxed in DFT. The minima and tops given here were then relaxed in r²SCAN+rVV10, with every atom free and the cell fixed, the tops by a climbing elastic band. The atom was also dropped into the widest channel in r²SCAN+rVV10 itself. The path is the lowest over all those hops, which may be joined through copies by symmetry. Hops that looked far lower than the highest weren't climbed. No path was tried on which the atom stays behind in place of one of the sheet's, so a lower route may exist.", "lab_check": "The barriers are unchecked, as we found no measured one for a metal's passage through a known opening. Against related measurements, mostly on supported sheets or bulk crystals, r²SCAN+rVV10 missed two of our marks. Taking a top under the free atom's energy plus 0.3 eV as passable, it gave 4 of 5 reported outcomes (3 of them inferred with DFT's help), but not the only one that was blocked, Au at bilayer silica. For K on graphene it gave a binding 46% (0.46 eV) stronger, and a height just over 7% lower, than those on graphite, against marks of 25% and 7%. It met our marks on 6 bond lengths in graphene's holes (1.2% off on average; 4 are EXAFS fits of N-doped carbon powders) and on adatoms' sites and magnetism (5 of 6 right, but not Co's site).", "known_errors": "The search can miss a lower path or minimum. A second one, with other random starts and twice the effort, moved 5 of 58 random cases' barriers by over 0.1 eV: one down by 0.4 eV (53%), and four up by 8 to 14%. Another learned potential led DFT to a barrier over 0.1 eV lower in 2 of 27 (by 4 to 5%), and to such a deeper minimum in 1 of 28 (by 7% of its binding). Cells about twice as large moved 10 barriers by 0.05 eV on average (1.5% of their mean, but 45% of the smallest), and their binding energies by up to 7%, though the cases that depend most on the k-mesh weren't among them. In 4 cases VASP, on the same structures, differed by up to 0.02 eV in the barrier (at most 8%) and up to 0.13 eV in the binding energy (29% of that one).", "definitions": "A minimum counts if the guest has pulled none of the sheet's atoms from its place and lies within 3.2 Å of the defect's axis, or else only where no other was found. A landing is the lowest such one that an atom dropped from that side relaxed into, which can lie within the sheet, or at which the proposed paths stopped at over 2.1 Å from the middle on that side, if the way from there has the same top. A barrier is the path's top over that landing, so it leaves out the energy to get away again afterwards. The binding energy is the free atom's and the empty sheet's, less that of the deepest minimum that counts, which needn't lie on the path. A height is over the sheet's middle plane, as that lies about the atom. The solid metal is fcc Ni.", "empty_sheet": {"cell": "Mo26S54Nb1", "unstrained_lattice_constant_A": 3.172, "faces_are_alike": true, "widest_straight_channel_radius_to_the_nuclei_A": 1.82, "cell_moment_muB": {"r²SCAN+rVV10": 1.0, "HSE06+rVV10": 1.0, "rev-vdW-DF2": 1.0, "RPBE": 1.0}, "highest_filled_and_lowest_empty_level_from_the_upper_vacuum_eV": {"r²SCAN+rVV10": [-6.12, -5.98], "HSE06+rVV10": [-6.37, -6.03]}, "about": "This is the lowest form that was found from starts near the plain cut. One whose atoms have hopped to other sites could be lower.", "largest_move_as_the_opening_relaxed_A": 0.05}, "free_atom_moment_muB": {"r²SCAN+rVV10": 2.0, "HSE06+rVV10": 2.0, "rev-vdW-DF2": 2.0, "RPBE": 2.0}, "energies": {"barrier_from_above_eV": {"r²SCAN+rVV10": 3.37, "HSE06+rVV10": 3.92, "rev-vdW-DF2": 3.18, "RPBE": 3.54}, "binding_energy_eV": {"r²SCAN+rVV10": 3.83, "HSE06+rVV10": 3.59, "rev-vdW-DF2": 3.76, "RPBE": 3.09}, "top_over_the_free_atom_eV": {"r²SCAN+rVV10": -0.46, "HSE06+rVV10": 0.33, "rev-vdW-DF2": -0.58, "RPBE": 0.45}, "deepest_minimum_over_the_solid_metal_eV": {"r²SCAN+rVV10": 1.02}, "top_over_the_solid_metal_eV": {"r²SCAN+rVV10": 4.39}, "deepest_minimum_over_an_adatom_on_the_perfect_sheet_eV": {"r²SCAN+rVV10": -0.56, "HSE06+rVV10": -1.28, "rev-vdW-DF2": -0.34, "RPBE": -0.44}, "top_over_an_adatom_on_the_perfect_sheet_eV": {"r²SCAN+rVV10": 2.81, "HSE06+rVV10": 2.64, "rev-vdW-DF2": 2.84, "RPBE": 3.09}}, "agreement": {"barrier_from_above": "The 4 functionals span 0.74 eV (22% of r²SCAN+rVV10's value), and agree on the sign.", "binding_energy": "The 4 functionals span 0.74 eV (19% of r²SCAN+rVV10's value), and agree on the sign.", "top_over_the_free_atom": "The 4 functionals span 1.03 eV (224% of r²SCAN+rVV10's value), and differ in sign."}, "rates": {"about": "log₁₀ of the passages a second of an atom at the upper landing, by Arrhenius's law with an assumed, and not calculated, attempt frequency of 10¹³ per second. It leaves out getting away on the far side, and the atom's leaving by easier ways.", "at_100_C": {"r²SCAN+rVV10": -32.5, "HSE06+rVV10": -39.9, "rev-vdW-DF2": -29.9, "RPBE": -34.8, "spread_in_decades": 10.0}, "at_400_C": {"r²SCAN+rVV10": -12.2, "HSE06+rVV10": -16.3, "rev-vdW-DF2": -10.8, "RPBE": -13.5, "spread_in_decades": 5.5}}, "landing_from_above": {"height_A": 2.61, "nearest_neighbours_A": {"S": [2.17, 2.18, 2.18], "Nb": [2.64]}, "guest_hirshfeld_moment_muB": 0.84, "guest_bader_charge_e": 0.58, "largest_move_of_a_sheet_atom_A": 0.09, "cell_moment_muB": {"r²SCAN+rVV10": 1.0, "HSE06+rVV10": 1.0, "rev-vdW-DF2": 1.0, "RPBE": 1.0}, "highest_filled_and_lowest_empty_level_from_the_upper_vacuum_eV": {"r²SCAN+rVV10": [-5.68, -5.07], "HSE06+rVV10": [-6.12, -3.99]}}, "top_of_the_path": {"height_A": -0.0, "nearest_neighbours_A": {"Mo": [2.2, 2.2, 2.21], "S": [2.38, 2.38, 2.41, 2.41, 2.41, 2.41]}, "guest_hirshfeld_moment_muB": 0.21, "guest_bader_charge_e": 0.26, "largest_move_of_a_sheet_atom_A": 0.38, "cell_moment_muB": {"r²SCAN+rVV10": 1.0, "HSE06+rVV10": 1.0, "rev-vdW-DF2": 1.0, "RPBE": 1.0}, "highest_filled_and_lowest_empty_level_from_the_upper_vacuum_eV": {"r²SCAN+rVV10": [-5.66, -5.31], "HSE06+rVV10": [-5.97, -5.11]}, "energy_of_bending_the_sheet_alone_eV": 2.9}, "path": {"about": "From above to below, in r²SCAN+rVV10, without the finer mesh. Energies count from the landing from above, and the images' include the smearing's entropy.", "steps": [{"minimum_eV": 0.0, "height_A": 2.61, "nearest_neighbours_A": {"S": [2.17, 2.18, 2.18], "Nb": [2.64]}}, {"hop": "not climbed, as it looked far lower than the highest"}, {"minimum_eV": 0.43, "height_A": 2.23, "nearest_neighbours_A": {"S": [2.09, 2.09, 2.1], "Nb": [2.85], "Mo": [2.92, 2.92]}}, {"hop": "not climbed, as it looked far lower than the highest"}, {"minimum_eV": 0.15, "height_A": 2.62, "nearest_neighbours_A": {"S": [2.15, 2.16, 2.17], "Mo": [2.64]}}, {"hop": "not climbed, as it looked far lower than the highest"}, {"minimum_eV": 0.51, "height_A": 2.3, "nearest_neighbours_A": {"S": [2.1, 2.1, 2.1], "Mo": [2.9, 2.96, 2.97]}}, {"hop": "climbed", "top_eV": 3.37, "images_height_A": [2.3, 1.82, 1.12, 0.54, -0.0, -0.55, -1.12, -1.81, -2.3], "images_eV": [0.51, 0.7, 1.86, 2.64, 3.37, 2.62, 1.86, 0.71, 0.51], "images_cell_moment_muB": [1.0, 1.0, 1.0, 1.0, 1.0, 1.0, 1.0, 1.0, 1.0]}, {"minimum_eV": 0.51, "height_A": -2.3, "nearest_neighbours_A": {"S": [2.1, 2.1, 2.1], "Mo": [2.9, 2.96, 2.97]}}, {"hop": "climbed", "top_eV": 2.55, "images_height_A": [-2.3, -2.11, -1.92, -1.78, -2.02, -1.96, -2.22, -2.47, -2.62], "images_eV": [0.51, 0.85, 1.52, 2.29, 2.55, 2.41, 1.45, 0.63, 0.15], "images_cell_moment_muB": [1.0, 1.0, 1.0, 1.0, 1.0, 1.0, 1.0, 1.0, 1.0]}, {"minimum_eV": 0.15, "height_A": -2.62, "nearest_neighbours_A": {"S": [2.15, 2.16, 2.17], "Mo": [2.64]}}, {"hop": "not climbed, as it looked far lower than the highest"}, {"minimum_eV": 0.43, "height_A": -2.23, "nearest_neighbours_A": {"S": [2.09, 2.09, 2.1], "Nb": [2.85], "Mo": [2.92, 2.92]}}, {"hop": "not climbed, as it looked far lower than the highest"}, {"minimum_eV": 0.0, "height_A": -2.61, "nearest_neighbours_A": {"S": [2.17, 2.18, 2.18], "Nb": [2.64]}}], "crosses_this_far_from_the_axis_A": 3.7, "higher_paths_tops_eV": [3.41, 4.69]}, "structures": {"about": "Cartesian positions in Å, from r²SCAN+rVV10, of the guest and of 24 of the sheet's atoms about its way.", "cell": [[14.276, 8.242, 0.0], [-14.276, 8.242, 0.0], [0.0, 0.0, 17.0]], "empty": ["Mo -4.76 2.75 0.00", "S -3.17 1.83 1.55", "S -3.17 1.83 -1.55", "Nb 0.00 0.00 0.00", "S 1.63 -0.94 1.56", "S 1.63 -0.94 -1.56", "Mo -1.59 2.78 0.00", "S 0.00 1.88 1.56", "S 0.00 1.88 -1.56", "Mo -3.18 -5.50 0.00", "Mo 0.00 -5.49 0.00", "Mo -1.61 -2.77 0.00", "S 0.00 -3.66 1.55", "S 0.00 -3.66 -1.55", "Mo 1.61 -2.77 0.00", "Mo -4.78 -2.76 0.00", "S -3.19 -3.68 1.55", "S -3.19 -3.68 -1.55", "Mo -6.36 -0.01 0.00", "S -4.78 -0.92 1.55", "S -4.78 -0.92 -1.55", "Mo -3.20 -0.01 0.00", "S -1.63 -0.94 1.56", "S -1.63 -0.94 -1.56"], "landing_from_above": ["Ni 0.00 -0.02 2.62", "Mo -4.77 2.75 0.00", "S -3.20 1.84 1.56", "S -3.18 1.84 -1.55", "Nb 0.00 -0.01 -0.02", "S 1.69 -0.95 1.62", "S 1.62 -0.94 -1.56", "Mo -1.61 2.75 0.02", "S 0.00 1.92 1.64", "S 0.00 1.87 -1.55", "Mo -3.18 -5.50 0.00", "Mo 0.00 -5.50 0.01", "Mo -1.60 -2.77 0.02", "S 0.00 -3.67 1.57", "S 0.00 -3.66 -1.54", "Mo 1.60 -2.77 0.02", "Mo -4.76 -2.75 0.00", "S -3.19 -3.69 1.56", "S -3.17 -3.67 -1.56", "Mo -6.36 0.00 -0.01", "S -4.79 -0.92 1.55", "S -4.77 -0.91 -1.56", "Mo -3.21 0.01 0.01", "S -1.69 -0.95 1.62", "S -1.62 -0.94 -1.56"], "top_of_the_path": ["Ni -3.16 -1.83 0.00", "Mo -4.77 2.82 0.00", "S -3.18 2.02 1.63", "S -3.18 2.02 -1.63", "Nb 0.05 0.03 0.00", "S 1.64 -0.95 1.58", "S 1.64 -0.95 -1.58", "Mo -1.60 2.83 0.00", "S 0.00 1.89 1.58", "S 0.00 1.89 -1.58", "Mo -3.18 -5.54 0.00", "Mo 0.06 -5.54 0.00", "Mo -1.27 -2.94 0.00", "S 0.16 -3.76 1.63", "S 0.16 -3.76 -1.63", "Mo 1.65 -2.80 0.00", "Mo -5.08 -2.93 0.00", "S -3.18 -3.69 1.52", "S -3.18 -3.69 -1.52", "Mo -6.39 0.02 0.00", "S -4.79 -0.90 1.52", "S -4.79 -0.90 -1.52", "Mo -3.18 0.37 0.00", "S -1.60 -0.92 1.54", "S -1.60 -0.92 -1.54"]}, "notes_on_the_results": {"doubts": ["The path crosses the sheet about 3.7 Å from the defect's middle, and so beside the opening."]}, "run_times": ["relaxation with r²SCAN+rVV10 in our DFT code (3 atoms): 6 s on 8 vCPUs (AMD EPYC).", "starting structures, relaxed by the learned potential PET-MAD-S 1.6 (81 atoms): 45 s on 4 vCPUs (AMD EPYC).", "r²SCAN+rVV10 relaxations in our DFT code, with searches for lower electronic states, 13 runs (81 to 82 atoms): 160 to 692 s each on 16 vCPUs (AMD EPYC, Intel Xeon).", "a search for resting places and paths, by the learned potential PET-MAD-S 1.6 (82 atoms): 2,701 s on 8 vCPUs (AMD EPYC).", "r²SCAN+rVV10 climbing elastic band in our DFT code, with a search for lower electronic states at its top, 4 runs (82 atoms): 1,281 to 4,235 s each on 16 vCPUs (AMD EPYC).", "single points in our DFT code, with searches for lower electronic states, by r²SCAN+rVV10, rev-vdW-DF2, RPBE, 4 runs (1 to 82 atoms): 107 to 1,053 s each on 16 vCPUs (AMD EPYC).", "HSE06+rVV10 single point in our DFT code, started from r²SCAN+rVV10's, with searches for lower electronic states, 4 runs (1 to 82 atoms): 30 to 74 s each on one H200.", "single points in our DFT code, with searches for lower electronic states, by r²SCAN+rVV10 (81 atoms): 278 s on 16 vCPUs (AMD EPYC).", "r²SCAN+rVV10 relaxation of the solid metal in our DFT code (1 atoms): 8 s on 8 vCPUs (AMD EPYC)."]}